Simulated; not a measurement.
{"material": "amorphous Sn₁₃Sb₈Te₇₉", "nominal_atomic_percent": {"Sb": 8.0, "Sn": 13.0, "Te": 79.0}, "how_its_cells_were_made": "A learned potential (a NEP) cooled 6 melts of about 100 atoms (starting temperature 1200 K) at 0.7 to 2.1 K/ps, under 0.3 GPa, and another, PET-MAD, annealed them. VASP, in r²SCAN+rVV10 without spin, then relaxed each glass's atoms and volume at 0 K. The melts were cooled under a load, which was chosen to bring six trial glasses near their measured densities. So fast a quench leaves more disorder than a real glass has, and the composition may really crystallise or unmix.", "cells": 6, "density": {"method": "The volume that VASP's r²SCAN+rVV10 gave after the learned potential's quench.", "known_error": "It was about 4% under the measured density in 32 chalcogenide glasses and films.", "g_per_cm3": 5.92}, "thermal_conductivity": {"method": "Calculated by the harmonic theory of Allen and Feldman, in r²SCAN+rVV10 without spin, by our plane-wave PAW DFT code. That relaxed each cell's atoms again at its volume, to 0.003 eV/Å, and found its force constants by perturbation theory, at 300 eV and Γ. They were interpolated to 4×4×4 wavevectors. The long-ranged forces of the Born charges are left out in every cell, where the filled and empty levels at that k-point, which may be a defect's, lie within 0.5 eV, and the levels there are smeared by 0.05 eV. A mode's diffusivity sums its couplings to the others by the heat flux, and we gave that sum's delta function a Gaussian's standard deviation of 0.25 to 0.26 meV, which is four spacings of the lower half of the modes. The modes have Bose–Einstein statistics, and the structure is frozen at every temperature. Anharmonicity, the long free paths of sound waves, any electrons' heat and a film's interfaces are left out.", "known_error": "It usually reads low, and it failed its check on changes. For about 35 chalcogenide glasses and films at room temperature, it gave a median of about 0.75 of the measured value, and 0.6 to 1.15 for eight in ten. Most bulk selenides read about 0.7, as did Ge₂Sb₂Te₅, the best-measured film, while one laboratory's films and two Te-rich glasses mostly read high. It followed the changes among bulk Ge–Ga–Se glasses, but among like tellurides it did worse than assuming none. Other temperatures are unchecked, and many such glasses soften or crystallise below 600 K.", "numerical_tests": "In tests on about ten chalcogenide cells, another k-point moved the value at 300 K by up to 4%, and the recommended 500 eV by about 1% at most. Leaving out the Born charges' forces lowered it by 2 to 6%. VASP's force constants, with our own sum, gave 7% more in one cell. Twice the atoms moved GeSe₂'s by −1 ± 3%.", "cautions": ["Some of these results are doubtful; see the notes after them."], "at_300_k_w_per_m_k": 0.163, "its_standard_error_over_the_cells": 0.004, "by_cell_at_300_k_w_per_m_k": {"1": 0.145, "2": 0.174, "3": 0.157, "4": 0.174, "5": 0.164, "6": 0.162}, "thermal_diffusivity_at_300_k_mm2_per_s": 0.141, "by_temperature_w_per_m_k": {"100 K": 0.154, "150 K": 0.159, "200 K": 0.161, "250 K": 0.162, "300 K": 0.163, "400 K": 0.163, "500 K": 0.163, "600 K": 0.164}, "notes_on_the_results": {"cautions": ["In cells 2, 3, 4 and 6, some interpolated modes away from Γ are imaginary, and are left out.", "In cells 4 and 6, halving or doubling the Gaussian changes the value at 300 K by 10 to 14%.", "In cells 4 and 6, halving or doubling the Gaussian changes the value at 100 K by 11 to 15%."]}}, "minimum_thermal_conductivity": {"method": "Cahill and Pohl's formula, for comparison, with the speeds of sound from Voigt's averages of VASP's r²SCAN+rVV10 elastic constants. For those a learned potential proposed how the ions follow a strain.", "known_error": "It reads high. For about 35 chalcogenides, the value at 300 K was a median 1.3 times the measured one, and 1.1 to 2.1 for eight in ten. Such cells' Young's moduli average about 14% under the measured ones, so the speeds are probably a little low.", "longitudinal_and_transverse_speeds_km_per_s": [2.24, 1.18], "at_300_k_w_per_m_k": 0.23, "at_high_temperature_w_per_m_k": 0.24}, "thermodynamics": {"method": "Our harmonic sums over the same r²SCAN+rVV10 modes of our DFT code, at constant volume.", "known_error": "They weren't checked against measurements. They leave out anharmonicity, expansion, the glass transition and the configurational entropy.", "heat_capacity_j_per_g_k": {"100 K": 0.171, "150 K": 0.185, "200 K": 0.19, "250 K": 0.193, "300 K": 0.194, "400 K": 0.196, "500 K": 0.197, "600 K": 0.197}, "vibrational_entropy_at_300_k_j_per_k_and_mole_of_atoms": 51.7, "zero_point_energy_mev_per_atom": 15.9}, "vibrations": {"method": "Our sums over the same harmonic r²SCAN+rVV10 modes and Allen–Feldman diffusivities of our DFT code, with the cells pooled. A participation ratio is 1 where all atoms share a mode's energy equally.", "known_error": "They weren't checked against measurements. In four cells of various glasses, VASP's wavenumbers agreed within about 5 cm⁻¹ (root mean square). So small a cell describes the lowest band poorly, and overstates a localised mode's participation ratio.", "columns": ["per cent of the modes", "their mean diffusivity in mm²/s", "per cent of the conductivity at 300 K", "their mean participation ratio at Γ"], "by_wavenumber_per_cm": {"0 to 20": [4.1, 0.537, 15.8, 0.41], "20 to 40": [13.8, 0.269, 26.8, 0.52], "40 to 60": [17.4, 0.187, 23.4, 0.51], "60 to 80": [16.2, 0.139, 16.1, 0.43], "80 to 100": [11.9, 0.084, 7.1, 0.31], "100 to 120": [10.3, 0.06, 4.4, 0.24], "120 to 140": [10.0, 0.051, 3.6, 0.24], "140 to 160": [9.8, 0.033, 2.3, 0.19], "160 to 180": [5.8, 0.014, 0.5, 0.09], "180 to 200": [0.7, 0.001, 0.0, 0.03]}}, "notes_on_the_results": {"remarks": ["2 of the 6 melts showed Bragg peaks at first, and ended amorphous only when cooled again, faster."]}, "run_times": ["r²SCAN+rVV10 relaxation, perturbation theory and Allen–Feldman sums in our DFT code, 6 runs (100 atoms): 3,027 to 3,844 s each on 16 vCPUs (AMD EPYC)."]}